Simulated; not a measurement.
{"formula": "Ti2TaNb3", "space_group": "P-1", "property": "plasma frequency and Fermi velocity", "method": {"name": "r²SCAN", "program": "The DFT code and BoltzTraP2 26.3.1", "known_error": "In our tests on 28 metals, its plasma frequencies missed the measured ones by 13% in the median and were mostly too high, most of all in the magnets Fe and FeSn, at 1.7 and 2.6 times the measured."}, "notes": ["The sums over the Fermi surface are at 300 K, without spin–orbit coupling. The plasma frequency is Drude's, unscreened. All electrons are taken to have one mean free path λ, which isn't calculated. Correlations that make electrons heavier are left out."], "caution": "Some of these results are doubtful; see the notes after them.", "structure": {"cell": {"a": 5.395, "b": 5.734, "c": 7.321, "alpha": 105, "beta": 96.73, "gamma": 99.98}, "sites": [["Ti", "2i", 0.0696, 0.3735, 0.3212], ["Ti", "2i", 0.2639, 0.6221, 0.011], ["Ta", "2i", 0.4059, 0.3786, 0.6552], ["Nb", "2i", 0.0893, 0.8756, 0.3419], ["Nb", "2i", 0.2401, 0.1214, 0.9896], ["Nb", "2i", 0.4275, 0.8793, 0.6759]], "relaxed_in": "r²SCAN", "starting_structure": "a calculated one from the Alexandria database"}, "values": {"plasma_frequency_eV": 4.06, "rms_fermi_velocity_1e5_m_per_s": 2.83, "resistivity_times_mean_free_path_1e-16_ohm_m2": 9.25, "lowest_plasma_frequency_eV": 3.73, "highest_plasma_frequency_eV": 4.36, "resistivity_times_mean_free_path_along_best_axis_1e-16_ohm_m2": 8.12, "resistivity_times_mean_free_path_along_worst_axis_1e-16_ohm_m2": 10.3}, "ground_state": {"method": "r²SCAN", "program": "dft", "energy_above_hull_meV_per_atom": 39, "magnetic_order": "none"}, "notes_on_the_results": {"notes": ["The plasma frequency is 4.36 eV at 6° from [10−1], 4.06 at 16° from [101] and 3.73 at 6° from the normal to the ac plane, with a root mean square of 4.06. On their own k-mesh, these sums have 1.39 states per eV and atom at the Fermi level.", "The resistivity times λ is 8.12 × 10⁻¹⁶ Ω m² at 9° from [10−1], 9.58 at 13° from [101] and 10.3 at 8° from the normal to the ac plane, with a harmonic mean of 9.25.", "These figures aren't quite converged: between the two densest k-meshes that were used, the lowest, the middle and the highest plasma frequency differ by 0.10, 0.20 and 0.15 eV, and their root mean square by 4%.", "A check of the slopes at some points suggests that the interpolation makes the plasma frequency about 5% too low."]}, "run_times": {"this_property": ["r²SCAN single point with band energies, 23 runs (12 atoms, 240 k-points): from 23 s (bands at 320 k-points) to 56 s (bands at 1,088 k-points) on 16 vCPUs, summing to 15 min.", "BoltzTraP2, band interpolation and Boltzmann transport, 3 runs (12 atoms, 14 bands): from 4 s (194 irreducible k-points) to 10 s (1,497 irreducible k-points) on 4 vCPUs (Intel Xeon), summing to 18 s.", "BoltzTraP2, band interpolation and Boltzmann transport, 2 runs (12 atoms, 14 bands): 34 s (4,141 irreducible k-points) and 6.6 min (11,972 irreducible k-points) on 32 vCPUs (AMD EPYC).", "Together these used 7.8 vCPU-hours."]}}